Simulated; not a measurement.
{"formula": "Sr2H3I", "space_group": "P-3m1", "property": "surface energy and band edges", "of": {"face": "(1 0 -1 0)", "termination": "half a plane of HI, with SrH at 1.22 Å beneath it as cut"}, "method": {"name": "r²SCAN on a slab, with HSE06 for the band edges that are marked so", "program": "dft", "known_error": "In our tests on ten faces, ionisation energies were on average 0.4 eV off in HSE06 and 0.8 in r²SCAN, and up to 1.1 and 1.7 too low (MgO), and seven faces' affinities 0.3 and 0.4 eV off on average, and up to 0.9 and 1.2; the surface energy is untested."}, "notes": ["The band edges are the crystal's own, and leave out the face's states in the gap.", "The cut leaves half of one plane on each side, and a face that ends in a whole plane can have very different values.", "The cut breaks 15.4 Sr–H (2.46 to 2.80 Å) and 9.2 Sr–I (3.47 Å) bonds per nm², besides 9.2 H–H (2.68 Å) contacts, for the two new faces together.", "The slab is bare and stoichiometric. A learned potential (PET-OMat) chose its cut and starting positions, from which r²SCAN relaxed it, with its middle held. A reconstruction may have been missed.", "The values leave out spin–orbit coupling.", "The remaining notes are on the crystal's structure and ground state.", "The gap in r²SCAN is typically 20 to 30% too narrow, by our tests."], "structure": {"cell": {"a": 4.237, "c": 7.672}, "sites": [["Sr", "2d", "1/3", "2/3", 0.1785], ["H", "1a", 0, 0, 0], ["H", "2d", "1/3", "2/3", 0.8568], ["I", "1b", 0, 0, 0.5]], "relaxed_in": "r²SCAN", "starting_structure": "a calculated one from the Materials Project", "slab": {"atoms": 72, "thickness_A": 22.0, "surface_cell": {"a": 7.67, "b": 8.47, "gamma": 90.0}}}, "values": {"surface_energy_J_per_m2": 0.49, "ionisation_energy_eV": 4.59, "electron_affinity_eV": 1.94, "ionisation_energy_hse06_eV": 4.85, "electron_affinity_hse06_eV": 1.85, "gap_at_face_eV": 2.3, "empty_surface_states_below_conduction_bottom_eV": 0.34, "tensile_surface_stress_averaged_over_directions_N_per_m": 0.0, "outer_atoms_move_out_from_slab_middle_A": {"H": -0.38, "I": 0.1}}, "ground_state": {"method": "r²SCAN", "program": "dft", "energy_above_hull_meV_per_atom": 2, "magnetic_order": "none"}, "run_times": {"this_property": ["The learned potential PET-OMat, first guess at the structure, which DFT may not use (6 atoms): 8 s on 4 vCPUs (Intel Xeon).", "The learned potential PET-OMat, screening and relaxations of candidate slabs, 3 runs (at most 128 atoms): from 38 s (1 face) to 2.9 min (12 faces) on 16 vCPUs, summing to 4.7 min.", "r²SCAN relaxation in a fixed cell, 5 runs (cell with vacuum): from 7 s (24 atoms, 12 k-points, 5 steps) to 77 s (84 atoms, 4 k-points, 4 steps) on 16 vCPUs, summing to 2.7 min.", "r²SCAN relaxation in a fixed cell (48 atoms, 6 k-points, cell with vacuum, 5 steps): 4 s on one H100 GPU.", "r²SCAN single point, 6 runs: from 4 s (12 atoms, 60 k-points) to 48 s (48 atoms, 4 k-points, cell with vacuum) on 4 vCPUs, summing to 1.9 min.", "r²SCAN single point, 6 runs (cell with vacuum): from 10 s (36 atoms, 15 k-points) to 40 s (84 atoms, 9 k-points) on 16 vCPUs, summing to 2.2 min.", "r²SCAN single point with band energies, 3 runs (cell with vacuum): from 41 s (36 atoms, 15 k-points, bands at 26 k-points) to 1.9 min (84 atoms, 9 k-points, bands at 20 k-points) on 16 vCPUs (Intel Xeon), summing to 3.7 min.", "r²SCAN single point with band energies, 2 runs (6 atoms, bands at 1 k-point): 5 s (81 k-points) and 5 s (75 k-points) on 4 vCPUs (Intel Xeon).", "HSE06 single point with band energies (6 atoms, 81 k-points, bands at 4 k-points): 9 s on 16 vCPUs (Intel Xeon).", "HSE06 single point, 3 runs (cell with vacuum): from 34 s (24 atoms, 6 k-points) to 2.0 min (60 atoms, 4 k-points) on 16 vCPUs (Intel Xeon), summing to 3.4 min.", "Together these used 4.6 vCPU-hours and 4 s of an H100.", "These runs were for 3 cuts of its faces together."]}}